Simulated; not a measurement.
{"material": "amorphous Sn₆₃In₂₉Ga₈ oxide", "nominal_atomic_percent": {"Ga": 2.84, "In": 10.3, "O": 64.48, "Sn": 22.38}, "how_its_cells_were_made": "The learned potential PET-MAD-S 1.6 cooled 6 melts of about 101 atoms (starting temperature 3400 to 4000 K) at 74 to 240 K/ps, with its pressure corrected to DFT's, to 45% of their starting temperature, and then to 300 K in a few ps. VASP, in r²SCAN+rVV10 without spin, then relaxed each glass's atoms and volume at 0 K. Springs kept the hot anions from pairing. So fast a quench leaves more disorder than a real glass has, and the composition may really crystallise or unmix.", "cell": "Number 4 of 6. One cell's values scatter about the glass's.", "atoms_in_the_cell": {"Ga": 3, "In": 11, "O": 67, "Sn": 23}, "structure": {"method": "A learned potential's quench, last relaxed in r²SCAN+rVV10 by our DFT code.", "cubic_cell_side_angstrom": 11.046, "positions_angstrom": {"Ga": [[6.72, 9.06, 4.26], [2.9, 9.99, 10.11], [5.65, 3.39, 10.23]], "In": [[10.46, 4.64, 9.21], [6.59, 0.05, 9.68], [10.41, 5.03, 4.84], [4.43, 6.87, 4.56], [0.12, 8.0, 10.77], [5.67, 5.93, 1.54], [3.15, 2.0, 1.47], [10.99, 2.15, 3.22], [7.24, 8.47, 7.38], [3.33, 1.49, 8.77], [9.97, 10.79, 8.37]], "O": [[3.7, 6.2, 2.54], [1.61, 7.89, 6.85], [8.45, 4.84, 5.68], [1.3, 1.8, 4.85], [3.85, 3.1, 10.14], [9.85, 0.38, 3.24], [8.42, 9.27, 3.44], [5.31, 1.24, 8.24], [7.37, 10.53, 5.48], [7.2, 4.28, 3.29], [9.84, 2.84, 4.83], [3.65, 4.31, 6.23], [6.19, 7.07, 3.21], [10.25, 0.56, 6.34], [10.94, 9.28, 4.23], [9.89, 6.38, 10.53], [9.73, 3.17, 7.75], [8.75, 7.0, 8.0], [8.4, 4.4, 9.58], [9.17, 6.3, 3.35], [4.6, 8.48, 0.98], [5.29, 1.65, 1.33], [9.35, 9.27, 6.79], [5.8, 5.51, 5.5], [0.49, 6.07, 8.2], [3.63, 8.34, 9.25], [10.06, 0.32, 10.71], [0.98, 3.64, 10.11], [3.93, 6.99, 6.73], [2.41, 0.87, 10.6], [7.46, 7.79, 5.45], [8.02, 0.59, 8.21], [0.79, 4.23, 6.21], [6.93, 7.0, 0.19], [3.41, 0.07, 2.35], [9.91, 9.04, 1.17], [4.42, 0.94, 5.32], [2.28, 2.21, 7.19], [0.86, 7.31, 2.7], [7.21, 10.66, 0.73], [7.0, 2.13, 10.13], [1.8, 9.21, 0.34], [2.68, 10.52, 8.33], [2.54, 9.79, 5.57], [10.87, 8.96, 8.96], [6.16, 6.7, 8.51], [0.32, 1.28, 8.62], [8.82, 2.04, 1.47], [3.18, 5.29, 8.53], [0.41, 4.3, 3.17], [7.03, 2.37, 6.49], [4.67, 10.62, 10.5], [2.72, 4.06, 1.23], [0.97, 1.82, 1.49], [10.78, 6.97, 5.5], [2.95, 8.59, 3.37], [2.3, 6.16, 4.77], [6.27, 4.12, 0.78], [4.98, 8.82, 5.04], [6.92, 9.0, 9.44], [3.36, 3.23, 3.55], [4.5, 5.97, 10.81], [6.06, 3.98, 8.47], [1.76, 6.54, 0.18], [7.04, 1.68, 3.71], [5.74, 10.25, 3.2], [5.44, 9.76, 7.34]], "Sn": [[9.39, 10.41, 4.99], [2.27, 4.85, 3.01], [2.07, 5.68, 6.89], [0.24, 2.24, 6.67], [10.57, 7.7, 7.4], [5.24, 10.61, 1.37], [5.33, 7.8, 10.14], [3.1, 2.54, 5.4], [8.04, 6.36, 9.74], [9.97, 8.03, 2.88], [3.88, 10.3, 4.14], [7.46, 6.06, 4.44], [7.83, 2.76, 8.37], [5.05, 5.33, 7.4], [7.86, 3.06, 4.83], [3.49, 8.99, 7.27], [6.99, 2.62, 1.93], [1.42, 8.11, 4.73], [6.05, 0.54, 6.55], [0.54, 1.65, 10.59], [9.07, 11.01, 1.4], [2.68, 7.81, 1.52], [2.75, 4.9, 10.46]]}}, "density": {"method": "The volume that VASP's r²SCAN+rVV10 gave after the learned potential's quench.", "known_error": "It was 4% from the measured density (root mean square) in 45 oxide glasses and dense films.", "g_per_cm3": 6.5}, "thermal_conductivity": {"method": "Calculated by the harmonic theory of Allen and Feldman, in r²SCAN+rVV10 without spin, by our plane-wave PAW DFT code. That relaxed the cell's atoms again at its volume, to 0.003 eV/Å, and found its force constants by perturbation theory, at 500 eV and Γ. They were interpolated to 4×4×4 wavevectors, with the long-ranged forces of the Born charges. A mode's diffusivity sums its couplings to the others by the heat flux, and we gave that sum's delta function a Gaussian's standard deviation of 1.1 meV, which is four spacings of the lower half of the modes. The modes have Bose–Einstein statistics, and the structure is frozen at every temperature. Anharmonicity, the long free paths of sound waves, any electrons' heat and a film's interfaces are left out.", "known_error": "It usually reads low, and it failed its check on films. For about 55 bulk oxide glasses at room temperature, it gave a median 0.8 of the measured value, and 0.65 to 1.1 for eight in ten. About a quarter of those were measured as diffusivities, which we multiplied by our own heat capacities. For 19 oxide and nitride films the median was 0.8 too, but that range was 0.5 to 1.6, and it predicted the changes between one laboratory's films no better than assuming none. In–Zn and In–Ga–Zn oxides read 0.45 to 0.75, and no oxide of Hf or Zr could be checked. Other temperatures are nearly unchecked, and the cold values can be much lower still, as Si₃N₄'s was at 100 K.", "at_300_k_w_per_m_k": 0.809, "along_x_y_and_z_at_300_k_w_per_m_k": [0.776, 0.849, 0.801], "by_temperature_w_per_m_k": {"100 K": 0.435, "150 K": 0.582, "200 K": 0.685, "250 K": 0.758, "300 K": 0.809, "400 K": 0.871, "500 K": 0.905, "600 K": 0.925}}, "dielectric_response": {"method": "Perturbation theory in r²SCAN+rVV10 by our DFT code, on a shifted 2×2×2 mesh, with the ions' part from the harmonic modes at Γ. One soft mode can dominate that part in a cell.", "known_error": "These weren't themselves checked against measurements. In 356 oxide cells both constants were a median 2% above those of a method in VASP, whose static constant erred by about 25% against measured oxides. That one was 1.6 to 1.8 times too high for five of nine films with much La or Zr, and only 0.4 to 0.6 of the four highest measured constants, those of Nb₂O₅, SrTa₂O₆, LaLuO₃ and a bismuth borate.", "electronic_dielectric_constant": 4.26, "static_dielectric_constant": 13.6, "mean_born_charges_e": {"Ga": 3.09, "In": 3.34, "O": -2.08, "Sn": 4.07}}, "notes_on_the_results": {"remarks": ["1 of the 6 melts showed Bragg peaks at first, and ended amorphous only when cooled again, faster."]}, "run_times": ["r²SCAN+rVV10 relaxation, perturbation theory with a field and Allen–Feldman sums in our DFT code (104 atoms): 936 s on 16 vCPUs (AMD EPYC)."]}